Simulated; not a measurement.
{"formula": "BaIrO5", "space_group": "P-1", "property": "relaxed structure and formation energy", "method": {"name": "r²SCAN", "program": "our DFT code", "known_error": "On oxides and halides in our tests, it missed measured formation enthalpies by 0.07 eV per atom and volumes by 1% on average. Its competing phases and elements may have used any of our builds. Put on one zero, their energies agreed within 0.13 meV per atom in nine of ten, but about one magnetic run in fifty ended in another state."}, "notes": ["The values with spin–orbit coupling rest on a further run, with no atom moved and the spins started along c. All the others leave it out. In our tests on six compounds, our DFT code and VASP differed by 0.01 eV per atom on average in the coupling's effect on the formation energy.", "The hull is built from a list of measured and predicted phases of these elements, in the same method. Most of those were relaxed by a learned potential and then loosely by DFT, which in a few left the potential's cell as it was.", "In our tests the cohesive energies of 22 transition metals missed by 0.4 eV per atom on average, and a compound carries its elements' errors in proportion.", "A label such as O1 counts that element's sites, in the structure's order.", "The formation energy is relative to bcc Ba, fcc Ir and O₂ molecules.", "Our list of phases has no other structure of this formula, so none was compared.", "Its gap is called direct or indirect in the zone of the magnetic cell, which is twice as large as the crystal's primitive cell and folds its bands.", "r²SCAN can choose the wrong magnetic order, or give one to a crystal that really has none."], "caution": "Some of these results are doubtful; see the notes after them.", "values": {"formation_energy_eV_per_atom": -1.295, "energy_above_hull_meV_per_atom": 127, "cohesive_energy_eV_per_atom": 4.63, "band_gap_eV": 0.15, "gap_is_direct": false, "least_direct_gap_eV": 0.25, "density_g_per_cm3": 7.02, "volume_Å3_per_atom": 13.85, "magnetic_order": "antiferromagnetic", "kind_of_order_is_decided_in_this_method": true, "net_moment_μB_per_formula_unit": 0.0, "formation_energy_with_spin_orbit_eV_per_atom": -1.306, "band_gap_with_spin_orbit_eV": 0.12, "dimensions_of_bonding": 3, "is_polar": false, "nearest_neighbours_Å": {"Ir–O": 1.79, "Ba–O": 2.75}, "neighbours": {"Ba": "12 O at 2.75 to 3.09 Å [BaO₁₂ anticuboctahedron]", "Ir": "6 O at 1.79 to 2.01 Å [IrO₆ octahedron, uneven bonds, angles 77 to 96°]", "O1, O4 and O5": "1 Ir at 1.81 to 1.82 Å and 3 Ba at 2.78 to 3.09 Å", "O2": "1 Ir at 1.79 Å and 2 Ba at 2.75 and 2.88 Å", "O3": "2 Ir at 1.97 and 2.01 Å (103° apart) and 1 Ba at 2.76 Å"}, "shortest_distances_of_other_pairs_Å": {"Ir–Ir": 3.12, "Ba–Ir": 3.55}, "lowest_mixture_of_other_formulas": [{"formula": "Ba4Ir6O19", "space_group": "I23", "share_of_atoms": 0.414, "formation_energy_eV_per_atom": -1.574, "structure_is_by_analogy": true}, {"formula": "Ba3Ir2O9", "space_group": "R-3c", "share_of_atoms": 0.4, "formation_energy_eV_per_atom": -1.912, "structure_is_from": "Alexandria"}, {"formula": "O2", "space_group": "C2/m", "share_of_atoms": 0.186, "formation_energy_eV_per_atom": -0.028, "structure_is_from": "the Materials Project"}], "energy_above_that_mixture_meV_per_atom": 127}, "structure": {"cell": {"a": 4.829, "b": 5.958, "c": 6.913, "alpha": 78.86, "beta": 83.51, "gamma": 89.91}, "sites": [["Ba", "2i", 0.1154, 0.2105, 0.1823], ["Ir", "2i", 0.4539, 0.6832, 0.3132], ["O", "2i", 0.1787, 0.7108, 0.1503], ["O", "2i", 0.2614, 0.8355, 0.4815], ["O", "2i", 0.2837, 0.396, 0.4865], ["O", "2i", 0.343, 0.0675, 0.8244], ["O", "2i", 0.3587, 0.5126, 0.8224]], "relaxed_in": "r²SCAN", "before_relaxation": {"source": "a calculated one from the Alexandria database", "space_group": "P-1", "cell": {"a": 4.918, "b": 6.166, "c": 6.964, "alpha": 77.53, "beta": 83.58, "gamma": 89.33}, "sites": [["Ba", "2i", 0.1064, 0.2103, 0.1887], ["Ir", "2i", 0.4609, 0.6842, 0.3084], ["O", "2i", 0.196, 0.7187, 0.1386], ["O", "2i", 0.2701, 0.8411, 0.4745], ["O", "2i", 0.2892, 0.4069, 0.4778], ["O", "2i", 0.3255, 0.0724, 0.8221], ["O", "2i", 0.3365, 0.5014, 0.8279]]}}, "notes_on_the_results": {"notes": ["DFT reaches this structure both by itself and after a learned potential has taken the relaxation's first steps. No distortion of lower symmetry was looked for, except any that an order of spins or orbitals brings, so the crystal may be unstable against one.", "Through its 12 O, Ba shares faces with 2 Ba and 2 Ir, edges with 5 Ba and 1 Ir, and corners with 2 Ba and 5 Ir. Through its 6 O, Ir shares faces with 2 Ba, edges with 1 Ba and 1 Ir, and corners with 5 Ba.", "Spin–orbit coupling changes the gap by at most a third, and on average narrows the direct gaps by under a third of the least one, so the bands are taken not to be inverted by it.", "In r²SCAN, a gap as narrow as this crystal's is often half the real one, or less."]}, "run_times": {"relaxation_and_ground_state": ["The learned potential PET-MAD, first guess at the structure, which DFT may not use (14 atoms): 11 s on 4 vCPUs (AMD EPYC).", "Our DFT code, r²SCAN single point, 2 runs (14 atoms, 48 k-points, spin-polarised): 17 to 26 s each on 4 vCPUs (AMD EPYC).", "Our DFT code, r²SCAN single point, 25 runs: from 5 s (14 atoms, 120 k-points, light settings) to 40 s (14 atoms, 240 k-points, spin-polarised) on 16 vCPUs (AMD EPYC), summing to 6.7 min.", "Our DFT code, r²SCAN relaxation, 7 runs (spin-polarised): from 28 s (14 atoms, 80 k-points, 8 steps) to 87 s (28 atoms, 5×5×5 k-mesh, 10 steps) on 16 vCPUs (AMD EPYC), summing to 6.5 min.", "Our DFT code, r²SCAN single point with band energies, 2 runs (28 atoms, 120 k-points, spin-polarised): 30 s (bands at 29 k-points) and 84 s (bands at 197 k-points) on 16 vCPUs (AMD EPYC).", "Our DFT code, r²SCAN single point with band energies (28 atoms, 36 k-points, bands at 12 k-points, spin-polarised): 38 s on 4 vCPUs (Intel Xeon 6975P-C).", "Our DFT code, r²SCAN+SOC single point with band energies, 2 runs (28 atoms, 36 k-points): 4.5 min (bands at 12 k-points) and 33 min (with a search for the band edges over many further k-points) on 16 vCPUs (AMD EPYC).", "Together these used 14 vCPU-hours."]}}